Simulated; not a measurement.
{"formula": "KGaCr2O8", "space_group": "C2/m", "property": "lattice thermal conductivity", "of": {"temperature_K": 300}, "method": {"name": "the phonons' Boltzmann equation by relaxation times, with three-phonon and isotope scattering, and wave-like tunnelling between branches, on forces from r²SCAN", "program": "The DFT code and phono3py 4.13, with our own scripts for the force constants", "known_error": "In our tests near 300 K, some in PBEsol, crystals that were too anharmonic for this method or had imaginary modes came out at 0.3 to 4 times the measured value."}, "notes": ["The crystal is taken as perfectly ordered, and any mixing of its elements on one kind of site, as in a solid solution, would usually lower the conductivity, and greatly if their masses differ widely.", "An element's sites are numbered in the order in which the structure lists them.", "Wavevectors q are in the reciprocal axes of the conventional cell.", "The remaining notes are on the crystal's structure and ground state.", "In a chromate or an alkali metal's vanadate, the gap in r²SCAN can be too wide, as four were by 15 to 23% in our tests."], "caution": "Some of these results are doubtful; see the notes after them.", "values": {"conductivity_W_per_m_K": null}, "structure": {"cell": {"a": 8.53, "b": 5.441, "c": 7.676, "beta": 95.2}, "sites": [["K", "2a", 0, 0, 0], ["Ga", "2c", 0, 0, 0.5], ["Cr", "4i", 0.3757, 0, 0.7038], ["O", "4i", 0.2288, 0, 0.552], ["O", "4i", 0.3165, 0, 0.8951], ["O", "8j", 0.0162, 0.2485, 0.3181]], "relaxed_in": "r²SCAN", "starting_structure": "a calculated one from the Materials Cloud three-dimensional crystals database, as copied in the data set Massive Atomic Diversity"}, "ground_state": {"method": "r²SCAN", "program": "dft", "energy_above_hull_meV_per_atom": 0, "magnetic_order": "none"}, "notes_on_the_results": {"notes": ["The conductivity isn't settled, since the fitted force constants give imaginary phonons, among them one of 20i cm⁻¹ at q = (1, 0, 1/2) (in the Brillouin zone of C2/m), with 52% of its kinetic energy on O (43% on O3) and 41% on K, so the crystal may be unstable at 0 K in this method, though the error from the fit or the k-points can be as large in a soft mode.", "With the imaginary modes simply left out, phono3py gives 1.7 W/(m K) at 300 K, as a mean over directions, with principal values from 0.95 to 2.8. That is by relaxation times and tunnelling, and without four-phonon scattering. It may be far off, and counts as no value. In our test in DFT, five real crystals with modes of up to 110i cm⁻¹ came out at 0.3 to 1.9 times their measured conductivities.", "In its harmonic spectrum, by frozen waves, a mode at Γ or on the zone's boundary is too soft, beside the calculation's noise, to be sure of its frequency or that it's real."]}, "run_times": {"this_property": ["Drawing of randomly displaced supercells: 2 s on 4 vCPUs (AMD EPYC).", "r²SCAN single point, 62 runs: from 10 s (36 atoms, 6 k-points) to 24 s (60 atoms, 4 k-points) on 4 vCPUs (AMD EPYC), summing to 17 min.", "r²SCAN single point, 60 runs: from 6 s (48 atoms, 2×2×2 k-mesh) to 14 s (60 atoms, 2×2×2 k-mesh) on 16 vCPUs, summing to 9.5 min.", "r²SCAN DFPT permittivity and Born charges with their ground state (12 atoms, 96 k-points, further k-points of its own for the field's response): 11 s on 16 vCPUs (AMD EPYC).", "phono3py, harmonic phonons, after a fit of force constants to given forces (12 atoms, 630 q-points): 79 s on 16 vCPUs (AMD EPYC).", "phono3py, phonon Boltzmann transport by relaxation times with three-phonon scattering, after a fit of force constants to given forces (12 atoms, 630 q-points): 3.8 min on 16 vCPUs (AMD EPYC).", "Together these used 5.1 vCPU-hours."]}}